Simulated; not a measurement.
{"material": "Fd-3m TiW(111) [bcc (111)] on Fm-3m Cu(111)", "family": "joints between two conductors", "design": {"substrate": "Cu", "film": "TiW", "fit": 1}, "method": "One abrupt interface between two stoichiometric slabs in vacuum, at 0 K, with the film strained to the substrate. Indices are on the axes of each space group's standard setting. Each crystal was relaxed beforehand in r²SCAN+rVV10 in VASP. The learned potential PET-MAD ranked its faces and endings, and with D3 chose the arrangement, and but for magnetic metals and some other magnets set the film's thinning and inner displacements and each slab's far face, which DFT holds as they are. r²SCAN+rVV10 in our DFT code (PAW, 480 eV, dipole correction) relaxed up to 6 Å on each side of the interface, and the same atoms of each slab alone, for up to three pairs of endings. The values are those of the pair with the highest work of separation less the cost of its two cuts, which is the potential's less what the bare slabs gain in DFT.", "check_against_measurements": {"summary": "The works were compared with published values for 30 pairs. The 6 pairs of solid elements, whose values rest on estimated surface energies, were 0.27 J/m² off (root mean square), but the 24 of a metal on a carbide, nitride or boride, mostly measured as liquid drops and then raised by 28% (the median by which the solid metals' calculated surface energies exceed their liquids' measured surface tensions), were 1.3 J/m² too high on average, and their differences hardly beat predicting none (1.15 against 1.26 J/m²). The work functions of 41 faces, nearly all of elements, were 0.31 eV off, and 0.11 eV too low on average. Works between other compounds, and the distance, are unchecked. About a fifth of the library was added after this comparison: most of its magnets, ordered alloys and semimetals, every crystal of over 24 atoms, and those with Pr, Nd or a noble gas.", "properties": {"work of separation": {"bar": "missed, with an error in a change of 1.18 J/m², against a bar of 0.45 and 1.44 for predicting no change", "least_change_taken_as_resolved": "1.45 J/m²"}, "contact potential": {"bar": "missed, with an error in a change of 0.41 eV, against a bar of 0.30 and 0.82 for predicting no change", "least_change_taken_as_resolved": "0.45 eV"}}}, "warnings": ["Under this face, TiW's ordered cell has planes with unlike shares of Ti and W, where a random alloy's are alike. So its bare levels and the values belong to this ordering and ending, and needn't be the alloy's.", "TiW is a small ordered cell, which stands for a crystal whose mixed atoms are usually disordered.", "Nothing tests how far the two crystals would react in time, or whether this interface could be grown. Other faces, endings or oxygen contents can give very different values."], "substrate": {"formula": "Cu", "space_group": "Fm-3m", "lattice_lengths_A": [3.569, 3.569, 3.569], "face": "(111)", "cells_in_the_ending": 1, "outer_planes_before_relaxing": "Cu, Cu at 2.1 Å", "bare_work_function_eV": 4.95}, "film": {"formula": "TiW", "space_group": "Fd-3m", "lattice_lengths_A": [6.341, 6.341, 6.341], "face": "(111)", "cells_in_the_ending": 1, "outer_planes_before_relaxing": "Ti, W at 0.9 Å, W at 1.8 Å, Ti at 2.7 Å", "on_the_relaxed_bare_face": "each element's outermost atom lies at a depth of 0.0 Å for Ti and 1.0 Å for W", "note": "The lattice lengths are the unstrained crystal's, and the bare levels the strained film's.", "bare_work_function_eV": 3.29}, "fit": "1 cell of TiW(111) on 3 of Cu(111), with [1-10] along [1-21], in 16.6 Å² and 34 atoms; the film is strained by −2.5% and −2.5% in the plane and +2.7% along its normal", "values": {"work_of_separation_J_per_m2": 3.24, "shortest_distance_across_A": 2.33, "contact_potential_eV": -1.66}, "standard_errors": {"work_of_separation_J_per_m2": 0.17, "contact_potential_eV": 0.53, "shortest_distance_across_A": 0.07}, "definitions": {"work_of_separation_J_per_m2": "The energy to part the interface into two relaxed slabs, with the film still strained.", "shortest_distance_across_A": "The shortest distance between an atom of the substrate and one of the film.", "contact_potential_eV": "The film's work function less the substrate's, on the bare faces that join.", "standard_errors": "Rough allowances for tied endings, a field in a slab, charge in r²SCAN's bands or a semimetal's gap on the k-mesh. They aren't statistical, and leave out the method's own error."}, "search": ["the learned potential PET-MAD, with D3's dispersion, relaxed 30 placings of 3 pairs of endings, and has a work of separation of 3.72 J/m² for this one", "TiW ends, before relaxing and in one cell of its face, in Ti, W at 0.9 Å, W at 1.8 Å, Ti at 2.7 Å", "TiW's indices are on its ordered cell's axes, and its (111) is the (111) face of its parent bcc"], "other_endings": ["in the same DFT with TiW ending in W, W at 0.9 Å, Ti at 1.8 Å, Ti at 2.7 Å, which ranks 0.03 J/m² behind: contact potential −0.60 eV and work of separation 3.58 J/m², with a bare work function of 4.35 eV for TiW and W–Cu nearest across (its joined cell's furthest atom, of W, moved 0.30 Å)", "in the same DFT with TiW ending in Ti, Ti at 0.9 Å, W at 1.8 Å, W at 2.7 Å, which ranks 0.16 J/m² behind: contact potential −1.56 eV and work of separation 3.45 J/m², with a bare work function of 3.39 eV for TiW and Ti–Cu nearest across (its joined cell's furthest atom, of Cu, moved 1.01 Å)", "another pair of endings ties with the first, in this ranking or in the potential's alone, so its values could have come first"], "bonding": "shortest distance across 2.33 Å (Ti–Cu, the film's atom first); contacts within 1.17 times their covalent radii and 0.7 Å of both atoms' shortest: Ti–Cu 24.2 per nm² at 2.33–2.74 Å, W–Cu 30.2 per nm² at 2.69–3.19 Å", "structure": {"cell_A": [[0.0, 4.372, 0.0], [-3.786, -2.186, 0.0], [0.0, 0.0, 40.32]], "symbols": "Cu Cu Cu Cu Cu Cu Cu Cu Cu Cu Cu Cu Cu Cu Cu Cu Cu Cu Ti W W Ti Ti W W Ti Ti W W Ti Ti W W Ti", "substrate_atoms": 18, "positions_from_the_learned_potential_A": [[-1.26, 0.72, 7.1], [-2.52, 1.45, 9.13], [-2.52, 0.0, 11.16], [-1.25, 0.73, 13.19], [-2.46, 1.43, 15.21], [-2.53, 0.04, 17.49], [-2.52, 2.91, 7.1], [-0.0, 1.45, 9.13], [-3.78, 2.19, 11.16], [-2.52, -1.46, 13.2], [-0.0, 1.53, 15.25], [-3.76, 2.17, 17.0], [-3.79, 0.72, 7.1], [-1.26, 3.64, 9.13], [-1.26, 2.19, 11.16], [-0.0, 2.92, 13.2], [-1.32, -0.75, 15.24], [-1.32, 2.3, 18.32], [-0.08, 0.14, 33.22], [-1.34, 2.33, 32.19], [-2.6, 0.14, 31.46], [-0.08, 0.15, 30.45], [-1.34, 2.33, 29.49], [-2.61, 0.15, 28.56], [-0.08, 0.15, 27.64], [-1.34, 2.33, 26.7], [-2.61, 0.15, 25.76], [-0.08, 0.15, 24.82], [-1.34, 2.34, 23.89], [-2.61, 0.15, 22.93], [-0.08, 0.15, 22.02], [-1.35, 2.33, 21.05], [-2.61, 0.15, 20.15], [-0.08, 0.15, 19.33]], "relaxed_positions_A": [[-1.26, 0.72, 7.1], [-2.52, 1.45, 9.13], [-2.52, 0.0, 11.16], [-1.25, 0.73, 13.21], [-2.48, 1.44, 15.23], [-2.54, 0.04, 17.53], [-2.52, 2.91, 7.1], [-0.0, 1.45, 9.13], [-3.78, 2.19, 11.16], [-2.53, -1.46, 13.21], [-0.01, 1.53, 15.26], [-3.76, 2.18, 17.02], [-3.79, 0.72, 7.1], [-1.26, 3.64, 9.13], [-1.26, 2.19, 11.16], [-0.0, 2.92, 13.21], [-1.32, -0.75, 15.27], [-1.31, 2.29, 18.32], [-0.06, 0.15, 33.28], [-1.33, 2.33, 32.25], [-2.59, 0.15, 31.52], [-0.07, 0.15, 30.52], [-1.33, 2.34, 29.55], [-2.59, 0.15, 28.63], [-0.07, 0.15, 27.71], [-1.33, 2.34, 26.76], [-2.59, 0.15, 25.82], [-0.07, 0.15, 24.88], [-1.33, 2.34, 23.94], [-2.59, 0.16, 22.98], [-0.08, 0.14, 22.11], [-1.34, 2.32, 21.08], [-2.59, 0.14, 20.21], [-0.07, 0.14, 19.34]], "largest_force_eV_per_A": 0.029}, "run_times": ["structure search with the learned potential PET-MAD and D3 (34 atoms): 70 s on 16 vCPUs (AMD EPYC).", "r²SCAN+rVV10 relaxation of a slab in our DFT code, 7 runs (16 to 34 atoms): 17 to 277 s each on 16 vCPUs (AMD EPYC, Intel Xeon).", "r²SCAN+rVV10 single point of a slab in our DFT code, 7 runs (16 to 34 atoms): 16 to 119 s each on 16 vCPUs (AMD EPYC, Intel Xeon)."]}